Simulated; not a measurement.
{"formula": "AgScTe2", "space_group": "R3m", "property": "relaxed structure and formation energy", "method": {"name": "r²SCAN+rVV10", "program": "dft", "known_error": "On compounds with a large volume per atom in our tests, it missed measured formation enthalpies by 0.06 eV per atom and volumes by 1.7% on average. Its competing phases and elements may have used any of our builds. Put on one zero, their energies agreed within 0.13 meV per atom in nine of ten, but about one magnetic run in fifty ended in another state."}, "notes": ["A learned potential took the relaxation's first steps, and DFT finished it. No distortion of lower symmetry was looked for, except any that an order of spins or orbitals brings, so the crystal may be unstable against one.", "The values with spin–orbit coupling rest on a further run, with no atom moved. All the others leave it out.", "The hull is built from a list of measured and predicted phases of these elements, in the same method. Most of those were relaxed by a learned potential and then loosely by DFT, which in a few left the potential's cell as it was.", "In our tests the cohesive energies of 22 transition metals missed by 0.4 eV per atom on average, and a compound carries its elements' errors in proportion.", "A label such as Te1 counts that element's sites, in the structure's order.", "The formation energy is relative to fcc Ag, hcp Sc (ferromagnetic in r²SCAN+rVV10, unlike the real metal; the moments lower that metal by about 40 meV per Sc atom) and trigonal Te.", "r²SCAN+rVV10 puts Cu's and Ag's filled d levels too high, so such a compound's gap is typically 0.6 to 1.1 eV too narrow, and can close.", "With spin–orbit coupling a gap in r²SCAN+rVV10 is usually too narrow, so it needn't be nearer the real one than the gap without."], "caution": "Some of these results are doubtful; see the notes after them.", "values": {"formation_energy_eV_per_atom": -0.911, "energy_above_hull_meV_per_atom": 21, "cohesive_energy_eV_per_atom": 4.01, "band_gap_eV": 0.48, "gap_is_direct": false, "least_direct_gap_eV": 1.2, "density_g_per_cm3": 5.89, "volume_Å3_per_atom": 28.75, "magnetic_order": "none", "formation_energy_with_spin_orbit_eV_per_atom": -0.902, "band_gap_with_spin_orbit_eV": 0.2, "least_direct_gap_with_spin_orbit_eV": 0.92, "dimensions_of_bonding": 3, "is_polar": true, "nearest_neighbours_Å": {"Ag–Te": 2.7, "Sc–Te": 2.89}, "neighbours": {"Ag": "4 Te (1 at 2.70 and 3 at 2.84 Å) and 1 Sc at 3.17 Å [AgTe₄ tetrahedron, angles 96 to 121°]", "Sc": "6 Te (3 at 2.89 and 3 at 2.99 Å) and 1 Ag at 3.17 Å [ScTe₆ octahedron]", "Te1": "3 Ag at 2.84 Å and 3 Sc at 2.99 Å", "Te2": "1 Ag at 2.70 Å and 3 Sc at 2.89 Å"}, "lowest_mixture_of_other_formulas": [{"formula": "Sc2Te3", "space_group": "Fddd", "share_of_atoms": 0.625, "formation_energy_eV_per_atom": -1.442, "structure_is_from": "the Materials Project"}, {"formula": "Ag2Te", "space_group": "P2_1/c", "share_of_atoms": 0.375, "formation_energy_eV_per_atom": -0.081, "structure_is_from": "the Materials Project"}], "energy_above_that_mixture_meV_per_atom": 21}, "structure": {"cell": {"a": 4.229, "c": 22.278}, "sites": [["Ag", "3a", 0, 0, 0], ["Sc", "3a", 0, 0, 0.1425], ["Te", "3a", 0, 0, 0.3983], ["Te", "3a", 0, 0, 0.879]], "relaxed_in": "r²SCAN+rVV10", "before_relaxation": {"source": "a calculated one from the Open Quantum Materials Database", "space_group": "R3m", "cell": {"a": 4.232, "c": 22.644}, "sites": [["Ag", "3a", 0, 0, 0], ["Sc", "3a", 0, 0, 0.1434], ["Te", "3a", 0, 0, 0.4001], ["Te", "3a", 0, 0, 0.8799]]}}, "notes_on_the_results": {"notes": ["With a gap as narrow as this crystal's, r²SCAN+rVV10 can put the wrong valley lowest, as it does in Ge.", "Through its 4 Te, Ag shares a face with 1 Sc, and corners with 6 Ag (Ag–Te–Ag 96°) and 9 Sc. Through its 6 Te, Sc shares a face with 1 Ag, edges with 6 Sc, and corners with 9 Ag.", "Another structure of this formula, one built by analogy with a form of AgScSe₂, in space group P-3m1, lies 17 meV per atom below the crystal. That structure has a formation energy of −0.928 eV per atom and 26.0 Å³ per atom, and is listed with 4 atoms in its primitive cell. On its own mesh of k-points, that structure's gap is 0.5 eV in r²SCAN+rVV10 (a full calculation, which looks between those k-points, may find it up to 1 eV narrower, or closed).", "The relaxed crystal is itself among the listed phases, one built by analogy with a form of AgScS₂.", "No moments survive from a start with parallel spins.", "The band gap is indirect, from Γ to the zone-boundary point k = (0, 0.5, 1). The least direct gap lies at Γ. Here k is in the reciprocal axes of the conventional cell."]}, "run_times": {"relaxation_and_ground_state": ["The learned potential PET-MAD, first guess at the structure, which DFT may not use (4 atoms): 15 s on 4 vCPUs (Intel Xeon).", "r²SCAN+rVV10 single point, 3 runs (4 atoms): from 7 s (108 k-points) to 9 s (392 k-points) on 4 vCPUs (AMD EPYC), summing to 25 s.", "r²SCAN+rVV10 relaxation (4 atoms, 196 k-points, 5 steps): 11 s on 4 vCPUs (AMD EPYC).", "r²SCAN+rVV10 single point with band energies, 2 runs (4 atoms, 242 k-points): 8 s (bands at 20 k-points) and 17 s (bands at 150 k-points) on 4 vCPUs (AMD EPYC).", "r²SCAN+rVV10+SOC single point with band energies (4 atoms, 108 k-points, bands at 9 k-points): 13 s on 4 vCPUs (AMD EPYC).", "r²SCAN+rVV10+SOC single point with band energies (4 atoms, 108 k-points, with a search for the band edges over many further k-points): 8 s on 16 vCPUs (AMD EPYC).", "Together these used 8.1 vCPU-minutes."]}}